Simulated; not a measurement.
{"formula": "BaPaTaO6", "space_group": "P-31c", "property": "effective masses", "method": {"name": "r²SCAN without spin–orbit coupling or phonons, as the bare bands' conductivity masses, averaged over each edge's carriers at 300 K", "program": "The DFT code and BoltzTraP2 26.3.1"}, "notes": ["A carrier's mass is the harmonic mean over directions.", "The distance to the next band is the least at one k-point, among the states within 0.1 eV of the edge.", "A density-of-states mass gives the effective density of states at 300 K, and can lie under the conductivity mass where a band isn't parabolic.", "Values are capped at 50 mₑ. A heavier mass is only rough, and the interpolation's noise can make it far too light.", "In reality an actinide's 5f bands are much changed by spin–orbit coupling and by correlation, which are left out, so the figures for any edge that is made of them are only a rough guide.", "Coordinates of k are in the reciprocal axes of the conventional cell.", "The remaining notes are on the crystal's structure and ground state.", "Few compounds of Pa have been made, so a missing competing phase is likelier than usual.", "Where empty 5f levels set the gap, that in r²SCAN can be far narrower than a hybrid functional's, and we haven't tested it against measurement.", "With spin–orbit coupling a gap in r²SCAN is usually too narrow, so it needn't be nearer the real one than the gap without."], "caution": "Some of these results are doubtful; see the notes after them.", "values": {"electron_mass_mₑ": "over 50", "electron_masses_by_direction_mₑ": {"in the ab plane": "over 50", "along c": 49}, "electron_density_of_states_mass_mₑ": 19, "effective_density_of_conduction_states_at_300_K_per_cm3": 2e+21, "conduction_bottom_at": "Γ", "distance_to_the_next_conduction_band_eV": 0.0, "hole_mass_mₑ": 2.6, "hole_masses_by_direction_mₑ": {"in the ab plane": 2.1, "along c": 5.3}, "hole_density_of_states_mass_mₑ": 4.9, "effective_density_of_valence_states_at_300_K_per_cm3": 2.7e+20, "valence_top_at": "near k = (0.66, −0.33, 0.09)", "distance_to_the_next_valence_band_eV": 0.0}, "structure": {"cell": {"a": 5.678, "c": 11.064}, "sites": [["Ba", "2b", 0, 0, 0], ["Pa", "2c", "1/3", "2/3", 0.25], ["Ta", "2d", "2/3", "1/3", 0.25], ["O", "12i", 0.0232, 0.3944, 0.6503]], "relaxed_in": "r²SCAN", "starting_structure": "a calculated one from the Alexandria database"}, "ground_state": {"method": "r²SCAN", "program": "dft", "energy_above_hull_meV_per_atom": 56, "magnetic_order": "none"}, "notes_on_the_results": {"notes": ["Electrons, whose edge lies at Γ: 86 mₑ in the ab plane and 48.8 along c, with a harmonic mean of 68. Their density-of-states mass, with all bands and valleys, is 18.8 mₑ. At the edge's own wavevector, the next band lies 0.08 eV higher. Among the states within 0.1 eV of the edge, that vertical distance falls to zero.", "HSE06 puts the conduction bottom at M, so the electrons' masses may differ from these."], "on_the_method": {"known_error": "We have no test on bands as narrow as its electrons', whose masses depend strongly on the functional, and whose real carriers often hop as small polarons."}}, "run_times": {"this_property": ["r²SCAN single point with band energies, 2 runs (18 atoms, 32 k-points): 9 s (bands at 1 k-point) and 16 s (bands at 35 k-points) on 4 vCPUs (Intel Xeon).", "r²SCAN single point with band energies, 4 runs (18 atoms, 32 k-points): from 11 s (bands at 61 k-points) to 30 s (bands at 320 k-points) on 16 vCPUs, summing to 81 s.", "BoltzTraP2, band interpolation and Boltzmann transport (18 atoms, 11 bands, 260 irreducible k-points): 8 s on 4 vCPUs (AMD EPYC).", "Together these used 24 vCPU-minutes."]}}